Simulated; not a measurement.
{"film": "amorphous In–Ga–Zn oxide (In:Ga:Zn = 2:1:3)", "defect": "two H in an oxygen vacancy", "method": "Plane-wave PAW DFT in VASP 6.6.1, with the potentials In_d, Ga_d_GW, Zn, O and H, at 450 eV, in a periodic amorphous cell of about 72 metal atoms, made self-consistent at the one k-point (¼, ¼, ¼). Each run begins with a rough one in PBEsol, which in a charged cell gives a BRMIX warning, as it starts from neutral atoms. Every run is a single point at a structure that r²SCAN relaxed in our DFT code, in a cell that a learned potential had quenched. A defect's structure is a minimum from a search about one site. It needn't be the lowest there, nor its charge the stable one. The cell has one defect for about 100 O, and a uniform background cancels any charge. Its O are matched to the perfect film's by the least movement, which also names any vacant site, and a distance from the defect is from the nearest of that site and its H. r²SCAN and LAK are meta-GGAs, and HSE06 is a screened hybrid. A quadrupole coupling, as NMR sees it, is C_Q = eQV_zz/h, where V_zz is the largest principal value in size of the electric field gradient at the nucleus, with the atoms at rest and no spin. η is that tensor's asymmetry, from 0 to 1, and near 1 the sign of C_Q means little. Q is 2.85783 for ²H, −25.58 for ¹⁷O, 772 for ¹¹⁵In, 107 for ⁷¹Ga and 122 for ⁶⁷Zn, in mb (Pyykkö, Mol. Phys. 116, 1328, 2018), the last good to 8%. The cores are frozen, so their polarisation is left out. The atoms described are any H, any hydroxyl's O, the nearest metal to any H on metal and, where electrons are trapped, the nearby metal or pair of metals whose spheres gain most s electrons in r²SCAN. Beside an H, those must also match the metals that hold the electrons in our DFT code. If that leaves no O or no metal, the most changed one is added, which is that within 4 Å whose 1s level the defect moves most, up or down. In, Ga and Zn count as bonded to O within 2.65, 2.35 and 2.5 Å, and to H within 2.45, 2.2 and 2.25, and H to O within 1.3.", "film's_making": "The film is modelled by 7 cubic, periodic and stoichiometric cells of 162 atoms, with no surface and no hydrogen of their own. A learned potential cooled each from a melt, at 10 K/ps from 1,900 to 700 K, at no pressure. 3 more of this film's cells were dropped for beginning to crystallise. r²SCAN relaxed the cells to zero pressure, though a cube keeps a shear stress of about 1 GPa, and aged them: it put a vacancy (neutral, and +2) or a proton at each O, or a hydride beside each metal atom, relaxed, undid that and relaxed again, and kept any form that was over 0.04 eV lower with no O–O or metal–metal bond. A wider search can still find lower ones. A sputtered or ALD film isn't made so, and its structure may differ.", "known_errors": "Against PySCF's r²SCAN with all electrons in 11 small molecules, the gradients at In, Ga and Zn were on average 10 to 12% too small with the usual potentials, and 2 to 4% with semicore ones, which free the next s and p shells. With either they were about 4% too small at O, and 3% too large at H. In four cells of amorphous InGaZnO₄, semicore potentials raised In's by 10%, Ga's by 9% and Zn's by 4%. No value here is corrected for that. In five defects' cells with the usual potentials, a cutoff of 600 eV or four k-points moved an element's in r²SCAN by under 1% on average. No larger cell was tried, and no second code has repeated a film.", "lab_check": "Against seven measured couplings of Zn, Ga and O in crystalline oxides and hydroxides, r²SCAN's median miss was 20%, which misses our bar of 15%, LAK's 20% and HSE06's 18%. r²SCAN's were 20 to 26% too small at three Ga, 43% at the one Zn, and up to 17% too large at three O. With semicore potentials, which we tried afterwards, its median miss was 18%. We found none at In or H, or in a film.", "series": "Quadrupole couplings: pairs of H in oxygen vacancies in amorphous In–Ga–Zn oxide (In:Ga:Zn = 2:1:3)", "cell": {"name": "cell 6, site 119", "atoms_with_no_defect": "In24 Ga12 Zn36 O90", "side_Å": 12.56, "film's_density_g/cm³": 6.06}, "charge": "0", "hydrogen_is": "two H on metals", "metals_about_the_vacant_site_in_the_perfect_film": "In3Zn", "atoms_within_4_Å_of_the_defect_or_described_below,_by_their_numbers_in_this_cell,_xyz_in_Å": "the vacant site: -0.80 0.62 -0.15; H 161: 0.00 0.00 0.00; H 162: -1.59 1.42 -0.42; In 10: -0.47 -0.93 -1.42; In 11: -1.01 2.48 -1.77; Zn 66: -3.33 0.92 -0.72; Zn 40: 1.02 1.47 0.87; O 92: -0.57 1.55 1.96; O 80: -0.53 -1.76 1.66; In 20: -1.91 -0.12 1.94; O 139: -3.40 1.24 1.28; O 93: 2.44 0.04 0.63; O 140: -2.91 1.93 -2.53; O 119: -2.15 3.96 0.13; O 79: 0.08 0.81 -2.65; Zn 63: -2.31 2.85 1.72; O 122: -2.70 -0.96 -1.20; O 136: 1.37 -2.25 -0.75; In 17: 1.56 -1.83 1.43; O 141: 0.76 3.06 -0.45; Zn 52: 2.81 -0.91 -1.07; Zn 58: -0.34 4.54 0.41; O 150: -5.20 1.51 -0.76; Zn 39: 2.05 0.93 -3.04; O 152: -0.56 -2.23 -3.03; Zn 50: -3.17 -2.40 0.13; O 130: -0.99 4.27 -3.00; Zn 69: -4.78 2.71 -2.27; O 160: 2.24 2.30 2.29", "nuclei": [{"nucleus": "²H of atom 161", "is": "an H on metal", "neighbours_(and_how_many_O_each_metal_has)": "In at 1.76 Å (4 O), Zn at 1.99 Å (4 O); nearest O at 2.48 and 2.52 Å; H at 2.17 Å", "C_Q_MHz": {"r²SCAN": 0.062, "LAK": 0.064, "HSE06": 0.064}, "η": {"r²SCAN": 0.07, "LAK": 0.06, "HSE06": 0.09}}, {"nucleus": "²H of atom 162", "is": "an H on metal", "neighbours_(and_how_many_O_each_metal_has)": "In at 1.82 Å (4 O), Zn at 1.83 Å (4 O); nearest O at 2.49 and 2.54 Å; H at 2.17 Å", "C_Q_MHz": {"r²SCAN": 0.042, "LAK": 0.044, "HSE06": 0.043}, "η": {"r²SCAN": 0.58, "LAK": 0.57, "HSE06": 0.6}}, {"nucleus": "¹⁷O of atom 92", "is": "the most changed O within 4 Å", "neighbours_(and_how_many_O_each_metal_has)": "Zn at 1.94 Å (4 O), Zn at 2.00 Å (4 O), In at 2.14 Å (5 O), Zn at 2.18 Å (4 O)", "from_the_defect_Å": 2.32, "in_the_perfect_film": "Zn at 1.94 Å (4 O), Zn at 1.94 Å (5 O), Zn at 2.10 Å (4 O), In at 2.19 Å (6 O)", "moved_from_there_Å": 0.28, "in_the_perfect_film_in_r²SCAN": {"C_Q_MHz": 1.2, "η": 0.46}, "C_Q_MHz": {"r²SCAN": 2.15, "LAK": 1.97, "HSE06": 2.26}, "η": {"r²SCAN": 0.51, "LAK": 0.55, "HSE06": 0.53}}, {"nucleus": "¹¹⁵In of atom 10", "is": "the nearest metal to an H on metal", "neighbours": "O at 2.07, 2.20, 2.25 and 2.36 Å; H at 1.76 Å; nearest metal In at 3.29 Å", "from_the_defect_Å": 1.76, "in_the_perfect_film": "O at 2.05, 2.08, 2.21, 2.23 and 2.26 Å; nearest metal Zn at 3.29 Å", "moved_from_there_Å": 0.1, "in_the_perfect_film_in_r²SCAN": {"C_Q_MHz": -370, "η": 0.29}, "C_Q_MHz": {"r²SCAN": -459, "LAK": -458, "HSE06": -480}, "η": {"r²SCAN": 0.07, "LAK": 0.07, "HSE06": 0.07}}, {"nucleus": "¹¹⁵In of atom 11", "is": "the nearest metal to an H on metal", "neighbours": "O at 2.12, 2.17, 2.18 and 2.29 Å; H at 1.82 Å; nearest metal Zn at 2.99 Å", "from_the_defect_Å": 1.82, "in_the_perfect_film": "O at 2.08, 2.19, 2.20, 2.28, 2.29 and 2.48 Å; nearest metal Zn at 3.05 Å", "moved_from_there_Å": 0.2, "in_the_perfect_film_in_r²SCAN": {"C_Q_MHz": -206, "η": 0.82}, "C_Q_MHz": {"r²SCAN": 212, "LAK": 214, "HSE06": 223}, "η": {"r²SCAN": 0.84, "LAK": 0.86, "HSE06": 0.85}}], "other_atoms_within_4_Å": {"columns": "the atom (and its neighbours), its distance from the defect in Å, C_Q in MHz in the perfect film in r²SCAN, the same here in r²SCAN, LAK and HSE06, and η here in r²SCAN", "rows": ["Zn 66 (4 O and 1 H, was 4 O) 1.83 19.8 17.2 17.6 17.7 0.37", "Zn 40 (4 O and 1 H, was 5 O) 1.99 -14.5 -15.3 -15.6 -16.1 0.19", "O 80 (In2Ga) 2.47 4.48 4.63 4.31 4.86 0.43", "In 20 (5 O, was 6 O) 2.48 -107 210 210 221 0.46", "O 139 (InZn3) 2.49 2.82 -2.98 -2.83 -3.17 0.70", "O 93 (In2Zn2) 2.52 -1.86 -2.12 -1.95 -2.18 0.12", "O 140 (InGaZn2) 2.54 2.78 2.11 2.00 2.24 0.14", "O 119 (Zn3, was InZn3) 2.66 2.56 3.92 3.77 3.99 0.64", "O 79 (In2Zn2) 2.66 1.20 1.30 1.24 1.41 0.27", "Zn 63 (4 O) 2.67 -21.3 26.3 26.7 26.7 0.90", "O 122 (InGaZn2) 2.69 2.06 -2.50 -2.43 -2.62 0.41", "O 136 (In3Zn) 2.73 2.61 -2.87 -2.60 -3.13 0.63", "In 17 (6 O) 2.80 -247 -212 -210 -222 0.53", "O 141 (InGaZn2) 2.87 -2.48 -1.93 -1.81 -2.06 0.83", "Zn 52 (4 O) 3.14 43.9 41.2 41.9 41.5 0.10", "Zn 58 (4 O) 3.47 25.3 25.6 26.1 25.8 0.86", "O 150 (InZn3) 3.62 -2.35 2.81 2.55 2.97 0.83", "Zn 39 (4 O) 3.78 -16.9 -17.0 -17.3 -17.7 0.30", "O 152 (In4) 3.80 -2.37 -2.59 -2.45 -2.74 0.43", "Zn 50 (4 O) 3.85 -19.3 -17.8 -18.1 -18.5 0.79", "O 130 (InGaZn2) 3.89 2.14 2.50 2.37 2.64 0.22", "Zn 69 (5 O) 3.90 9.8 -6.9 -7.1 -7.0 0.46", "O 160 (InZn3) 3.95 -2.97 -2.84 -2.71 -3.01 0.35"]}, "run_times": ["r²SCAN ground state, with core levels and field gradients, in VASP, 2 runs (162 to 163 atoms): 446 to 612 s each on 16 vCPUs (Intel Xeon).", "LAK ground state, with core levels and field gradients, in VASP (163 atoms): 889 s on 16 vCPUs (Intel Xeon).", "HSE06 ground state, with core levels and field gradients, in VASP (163 atoms): 4,176 s on 16 vCPUs (AMD EPYC)."]}